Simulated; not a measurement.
{"material": "amorphous SiO₂/largely crystalline HfO₂ with an oxide layer of 50% Sn and 50% Te", "family": "dipole layers between amorphous silica and largely crystalline hafnia", "design": {"dopant": "Sn", "codopant": "Te", "share": 50}, "added_cations_1e14_per_cm2": {"Sn": 3.63, "Te": 3.63}, "method": "Learned potentials made this structure. NEP89 quenched the two films, and PET-MAD relaxed them, and then, with every mass set to 25 u, melted the middle of the stack at 5000 K, held it at 3200 K for 4.5 ps, cooled it to 1400 K in 9 ps and then to 100 K, and relaxed it. r²SCAN at 500 eV (PAW, Γ point, dipole correction) then relaxed it for up to 12 steps, towards 0.12 eV/Å. Atoms tagged 0 stayed where the potentials put them, and those tagged 2 moved as one body. The undoped stacks' and crystalline oxides' values were calculated beforehand in the DFT code, with the same PAW files. A threshold shift is the vacuum step of a blank, which is the same stack with a layer of HfO₂, less this stack's.", "check_against_measurements": "This method missed its check: for six elements, differences between mean shifts were 0.32 V off, where 0.25 was allowed and predicting no change gives 0.44. That supports a large change's direction, and not its size. The other quantities are unchecked. No measured shift was compared for Sn. No measured shift was compared for Te.", "limits": "There is no silicon channel, gate metal or fixed charge, and the layer was put at the interface by hand. The potentials have no explicit long-range electrostatics. PET-MAD's energies favour large dipoles more than r²SCAN's do, so it probably exaggerates differences between layers. The slab's free faces can set its gap. The melt's height is fixed by an assumed volume for each oxide, which the added thickness mostly repeats.", "note": "This is one small glass. Its step scatters from glass to glass by 0.6 to 1.2 V, depending on the layer, so only the mean of many is a prediction. A state's shares are as the DFT code divides it among the atoms, and another division would give other shares.", "zero_of_the_shifts": "The blank only adds HfO₂ to HfO₂, which should shift nothing, yet its vacuum step lies 0.26 ± 0.05 V from that of the stack with no layer, for an unknown cause. So the zero of these shifts is unsure by about that much, and those from the blank were mostly more negative than the measured ones.", "threshold_shift_of_all_cells_V": {"mean": -0.39, "standard_error": 0.078, "cells": 126, "mean_from_the_stack_with_no_layer": -0.134}, "r2SCAN": {"vacuum_step_hafnia_less_silica_eV": -0.369, "slab_gap_eV": 2.319, "highest_filled_state_shares": {"O": 0.96, "Si": 0.0, "Hf": 0.04, "Te": 0.0, "Sn": 0.0}, "lowest_empty_state_shares": {"O": 0.58, "Si": 0.04, "Hf": 0.02, "Te": 0.03, "Sn": 0.33}, "threshold_shift_V": -1.63, "largest_force_left_eV_per_angstrom": 0.201, "dopants": {"Sn": {"effective_coordination_number": 4.73, "oxygen_bond_angstrom": 2.023, "share_of_its_oxygens_on_Si": 0.56, "share_of_its_oxygens_on_Hf": 0.31}, "Te": {"effective_coordination_number": 3.25, "oxygen_bond_angstrom": 1.935, "share_of_its_oxygens_on_Si": 0.15, "share_of_its_oxygens_on_Hf": 0.62}}, "Si_O_Si_bridges": 42, "oxygens_on_one_Si": 12, "O_O_bonds": 0}, "HSE06_on_that_structure": {"vacuum_step_hafnia_less_silica_eV": -0.35, "slab_gap_eV": 3.272}, "structure_from_the_learned_potentials": {"cell_angstrom": [10.5, 10.5, 30.0], "elements": "O O O O Si O O Si O O O Si O O Si O O Si O O O O O O O O O O Si O Si O Si O O Si O Si O O O O Si O Si O O Si O O Si Si Si O O Si O O O O O Si Si O Si Si O Si Si Si O O O O O O O O O O O Hf Hf O Hf Hf O O O O O O O O O O O O O Hf O Hf O Hf O O O Hf O O O O Hf O O O O O Hf O Hf O Hf Hf Hf Hf Hf Hf Hf Hf O O O Hf Hf O O Hf O O O Hf O Hf O Te Sn Te O O O O O Sn O O Te O O O O Sn O O Sn O Te O", "tags": "101111010100111100110011010010011000100010010101010101110000000101001001112111112221212111222121222222121211122211112212112111112122122222221112111111111111111111111111", "positions_angstrom": [[1.123, 2.016, 9.926], [8.316, 8.392, 5.593], [3.754, 0.011, 14.082], [1.256, 0.475, 12.018], [1.395, 2.072, 11.52], [8.385, 7.659, 14.786], [6.318, 6.711, 5.414], [4.086, 3.469, 10.65], [1.421, 1.264, 5.668], [6.303, 0.477, 10.549], [6.534, 1.057, 6.093], [5.37, 5.598, 6.106], [3.735, 7.39, 9.6], [5.247, 3.823, 11.7], [7.181, 0.774, 11.867], [0.173, 2.903, 12.217], [9.181, 1.003, 5.734], [1.27, 0.757, 8.965], [8.473, 1.661, 11.453], [8.207, 4.057, 12.561], [0.269, 9.429, 5.869], [5.67, 9.144, 5.901], [7.703, 9.899, 12.558], [4.539, 8.488, 12.247], [2.613, 5.385, 7.709], [5.395, 8.577, 14.729], [7.86, 4.992, 8.27], [8.038, 2.604, 7.451], [4.106, 8.957, 13.768], [3.978, 0.631, 5.869], [2.709, 4.539, 6.325], [9.391, 6.339, 10.068], [3.647, 8.506, 10.829], [3.137, 3.019, 6.622], [5.168, 0.045, 8.166], [8.206, 8.943, 8.493], [1.03, 9.856, 9.7], [0.126, 0.5, 6.252], [1.202, 4.577, 5.732], [2.591, 0.856, 8.038], [2.78, 2.94, 11.596], [9.595, 8.329, 7.914], [6.825, 8.054, 6.175], [3.884, 10.008, 10.271], [2.78, 1.459, 6.537], [4.44, 2.128, 9.755], [8.992, 4.563, 5.931], [8.993, 7.651, 10.952], [10.44, 6.802, 5.94], [1.57, 1.258, 15.785], [10.389, 5.257, 6.413], [0.982, 9.507, 11.275], [3.793, 6.082, 8.55], [10.188, 8.58, 11.603], [9.31, 3.721, 10.129], [8.562, 4.186, 15.998], [3.939, 5.173, 5.437], [8.042, 10.459, 7.927], [7.034, 8.044, 7.804], [0.086, 0.824, 7.864], [4.993, 6.322, 7.506], [9.786, 8.22, 6.299], [7.77, 4.099, 6.92], [8.156, 8.734, 10.068], [9.235, 4.966, 9.14], [4.943, 0.587, 9.669], [6.305, 4.276, 6.262], [5.329, 0.082, 6.543], [9.168, 3.111, 11.615], [7.97, 1.132, 6.816], [10.423, 5.112, 8.048], [2.178, 8.451, 11.502], [2.864, 7.959, 14.225], [5.961, 2.607, 17.174], [5.772, 7.014, 24.532], [9.937, 7.074, 20.934], [7.788, 1.632, 18.57], [9.381, 5.131, 15.004], [1.946, 10.416, 20.714], [6.859, 10.396, 15.801], [8.534, 1.763, 22.77], [1.814, 8.76, 24.158], [4.401, 0.011, 23.059], [6.326, 5.263, 14.122], [9.648, 3.513, 23.059], [6.038, 8.818, 20.421], [5.813, 5.258, 22.576], [10.26, 1.629, 18.987], [4.118, 0.092, 17.12], [9.982, 9.123, 18.793], [8.214, 7.009, 24.584], [2.962, 0.01, 24.583], [3.286, 5.261, 22.77], [2.086, 5.35, 18.809], [0.521, 7.013, 24.53], [4.503, 3.704, 20.824], [5.772, 3.51, 24.534], [0.564, 8.759, 22.573], [2.962, 3.51, 24.586], [1.814, 5.26, 24.158], [8.213, 0.01, 24.582], [7.066, 8.76, 24.159], [9.271, 3.089, 16.945], [1.815, 1.758, 24.158], [4.685, 8.632, 18.793], [0.563, 5.261, 22.572], [9.992, 0.034, 20.989], [0.677, 8.716, 20.446], [4.676, 5.226, 18.71], [3.285, 1.762, 22.77], [8.536, 8.76, 22.769], [8.534, 5.262, 22.768], [8.656, 0.006, 19.425], [2.162, 8.723, 18.884], [3.964, 4.782, 9.664], [0.962, 8.983, 16.023], [8.213, 3.512, 24.586], [5.812, 1.752, 22.576], [0.603, 5.406, 20.416], [0.562, 1.752, 22.574], [5.866, 5.158, 20.444], [9.876, 3.458, 20.89], [7.065, 1.759, 24.16], [3.308, 6.988, 19.174], [7.737, 1.573, 16.616], [8.94, 3.399, 19.109], [3.24, 3.692, 19.242], [5.644, 9.056, 17.044], [4.4, 3.512, 23.062], [3.366, 10.335, 19.272], [2.962, 7.01, 24.584], [5.813, 8.758, 22.576], [4.645, 10.269, 20.773], [9.651, 0.012, 23.057], [7.065, 5.26, 24.16], [3.285, 8.761, 22.769], [0.522, 3.512, 24.528], [4.4, 7.012, 23.059], [5.772, 0.012, 24.532], [0.521, 0.011, 24.53], [3.42, 3.244, 17.051], [0.984, 1.724, 20.566], [4.71, 7.005, 20.824], [9.651, 7.011, 23.057], [7.05, 9.459, 18.406], [0.677, 0.144, 17.134], [6.239, 3.441, 13.346], [5.039, 4.066, 16.47], [6.379, 1.516, 13.058], [9.451, 0.355, 16.45], [7.674, 5.042, 17.123], [7.06, 6.839, 19.593], [6.485, 7.272, 16.93], [8.125, 5.973, 13.689], [2.67, 1.733, 19.116], [8.026, 7.104, 12.119], [8.055, 6.807, 17.955], [1.942, 7.009, 20.665], [3.408, 7.381, 16.902], [4.652, 2.908, 14.818], [7.593, 3.113, 15.168], [3.556, 1.318, 15.634], [1.803, 3.622, 20.627], [9.732, 5.252, 18.876], [7.289, 9.149, 14.27], [7.444, 10.06, 20.856], [1.934, 7.382, 15.77], [7.284, 4.006, 19.91]]}, "structure_after_r2SCAN": {"cell_angstrom": [10.5, 10.5, 30.0], "elements": "O O O O Si O O Si O O O Si O O Si O O Si O O O O O O O O O O Si O Si O Si O O Si O Si O O O O Si O Si O O Si O O Si Si Si O O Si O O O O O Si Si O Si Si O Si Si Si O O O O O O O O O O O Hf Hf O Hf Hf O O O O O O O O O O O O O Hf O Hf O Hf O O O Hf O O O O Hf O O O O O Hf O Hf O Hf Hf Hf Hf Hf Hf Hf Hf O O O Hf Hf O O Hf O O O Hf O Hf O Te Sn Te O O O O O Sn O O Te O O O O Sn O O Sn O Te O", "tags": "101111010100111100110011010010011000100010010101010101110000000101001001112111112221212111222121222222121211122211112212112111112122122222221112111111111111111111111111", "positions_angstrom": [[1.145, 2.004, 9.93], [8.316, 8.392, 5.593], [4.029, -0.508, 13.993], [1.327, 0.467, 12.018], [1.465, 2.058, 11.514], [8.605, 7.269, 14.832], [6.318, 6.711, 5.414], [4.162, 3.465, 10.646], [1.421, 1.264, 5.668], [6.464, 0.321, 10.408], [6.534, 1.057, 6.093], [5.37, 5.598, 6.106], [3.673, 7.419, 9.496], [5.288, 3.842, 11.714], [7.332, 0.647, 11.735], [0.236, 2.89, 12.182], [9.181, 1.003, 5.734], [1.27, 0.757, 8.965], [8.603, 1.571, 11.326], [8.271, 3.98, 12.398], [0.269, 9.429, 5.869], [5.67, 9.144, 5.901], [7.956, 9.86, 12.496], [4.75, 8.2, 11.993], [2.613, 5.385, 7.709], [5.728, 8.022, 14.408], [7.86, 4.992, 8.27], [8.038, 2.604, 7.451], [4.386, 8.482, 13.571], [3.978, 0.631, 5.869], [2.709, 4.539, 6.325], [9.358, 6.28, 10.145], [3.713, 8.482, 10.75], [3.137, 3.019, 6.622], [5.168, 0.045, 8.166], [8.206, 8.943, 8.493], [1.078, 9.848, 9.703], [0.126, 0.5, 6.252], [1.202, 4.577, 5.732], [2.591, 0.856, 8.038], [2.845, 2.919, 11.558], [9.595, 8.329, 7.914], [6.825, 8.054, 6.175], [3.957, 10.019, 10.302], [2.78, 1.459, 6.537], [4.578, 2.114, 9.784], [8.992, 4.563, 5.931], [9.043, 7.641, 10.984], [10.44, 6.802, 5.94], [1.894, 0.72, 15.569], [10.389, 5.257, 6.413], [1.068, 9.5, 11.281], [3.793, 6.082, 8.55], [10.287, 8.531, 11.581], [9.39, 3.663, 10.033], [8.791, 3.659, 15.799], [3.939, 5.173, 5.437], [8.042, 10.459, 7.927], [7.034, 8.044, 7.804], [0.086, 0.824, 7.864], [4.993, 6.322, 7.506], [9.786, 8.22, 6.299], [7.77, 4.099, 6.92], [8.198, 8.681, 10.068], [9.235, 4.966, 9.14], [5.036, 0.565, 9.679], [6.305, 4.276, 6.262], [5.329, 0.082, 6.543], [9.257, 3.035, 11.51], [7.97, 1.132, 6.816], [10.423, 5.112, 8.048], [2.29, 8.481, 11.526], [3.246, 7.355, 13.961], [6.277, 2.057, 16.923], [6.033, 6.176, 24.278], [10.216, 6.238, 20.676], [8.071, 0.809, 18.172], [9.591, 4.692, 14.859], [2.185, 9.608, 20.468], [7.064, 9.85, 15.538], [8.796, 0.925, 22.516], [2.076, 7.922, 23.904], [4.662, -0.827, 22.805], [6.472, 5.002, 14.109], [9.91, 2.675, 22.805], [6.254, 7.989, 20.243], [6.074, 4.419, 22.322], [10.544, 0.822, 18.649], [4.405, -0.573, 16.905], [10.245, 8.295, 18.523], [8.475, 6.171, 24.33], [3.223, -0.828, 24.329], [3.547, 4.423, 22.517], [2.496, 4.561, 18.613], [0.782, 6.174, 24.276], [4.832, 2.909, 20.568], [6.033, 2.672, 24.28], [0.825, 7.921, 22.319], [3.224, 2.672, 24.332], [2.075, 4.422, 23.904], [8.474, -0.828, 24.329], [7.328, 7.921, 23.906], [9.522, 2.48, 16.636], [2.076, 0.92, 23.905], [5.015, 7.948, 18.526], [0.824, 4.423, 22.318], [10.218, -0.764, 20.701], [0.916, 7.907, 20.177], [5.068, 4.338, 18.404], [3.546, 0.924, 22.516], [8.798, 7.922, 22.515], [8.795, 4.423, 22.514], [8.958, -0.798, 19.079], [2.441, 7.953, 18.617], [4.004, 4.785, 9.66], [1.329, 8.406, 15.602], [8.474, 2.674, 24.332], [6.074, 0.914, 22.322], [0.94, 4.598, 20.175], [0.823, 0.914, 22.32], [6.201, 4.358, 20.216], [10.14, 2.545, 20.641], [7.326, 0.921, 23.906], [3.574, 6.256, 18.907], [8.003, 1.009, 16.25], [9.266, 2.632, 18.83], [3.524, 2.851, 19.065], [5.887, 8.406, 16.706], [4.661, 2.674, 22.809], [3.621, 9.555, 19.053], [3.224, 6.172, 24.33], [6.074, 7.92, 22.322], [4.876, 9.453, 20.574], [9.912, -0.827, 22.803], [7.326, 4.422, 23.907], [3.546, 7.922, 22.515], [0.783, 2.674, 24.274], [4.662, 6.174, 22.806], [6.034, -0.826, 24.278], [0.782, -0.827, 24.276], [3.756, 2.535, 16.917], [1.213, 0.913, 20.312], [4.946, 6.169, 20.544], [9.912, 6.173, 22.803], [7.528, 8.474, 17.9], [0.934, -0.457, 16.737], [6.251, 3.21, 13.312], [5.321, 3.588, 16.461], [6.385, 1.352, 12.801], [9.754, -0.226, 15.976], [7.908, 4.43, 16.955], [7.255, 6.135, 19.333], [6.486, 6.5, 16.652], [8.276, 5.638, 13.676], [2.905, 0.933, 18.874], [8.146, 7.145, 12.274], [8.114, 6.369, 17.631], [2.222, 6.254, 20.392], [3.635, 6.68, 16.621], [4.8, 2.487, 14.663], [7.814, 2.667, 14.877], [3.895, 0.834, 15.53], [2.086, 2.796, 20.425], [10.232, 4.318, 18.626], [7.609, 8.684, 13.956], [7.676, 9.235, 20.444], [2.224, 6.767, 15.425], [7.624, 3.248, 19.675]]}, "run_times": ["melt and quench of 2 cells with the learned potential PET-MAD, 64 runs (168 atoms): 2,907 to 5,144 s each on 4 vCPUs (AMD EPYC).", "r²SCAN relaxation, 128 runs (168 atoms): 144 to 926 s each on 16 vCPUs (AMD EPYC, Intel Xeon).", "HSE06 single point, 4 runs (168 atoms): 432 to 620 s each on 16 vCPUs (AMD EPYC)."]}